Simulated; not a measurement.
{"formula": "CaSn(H2PO2)6", "space_group": "R-3", "property": "lattice thermal conductivity", "of": {"temperature_K": 300}, "method": {"name": "the phonons' Boltzmann equation with three-phonon, four-phonon and isotope scattering, and wave-like tunnelling between branches, on forces from r²SCAN+rVV10", "program": "The DFT code, phono3py 4.13 and FourPhonon 1.3, with our own scripts for the force constants", "known_error": "In our tests near 300 K, some in PBEsol, crystals that were too anharmonic for this method or had imaginary modes came out at 0.3 to 4 times the measured value."}, "notes": ["An element's sites are numbered in the order in which the structure lists them.", "Wavevectors q are in the reciprocal axes of the conventional cell. After ≡ comes the shortest equivalent one.", "The values leave out spin–orbit coupling.", "The remaining notes are on the crystal's structure and ground state.", "The gap in r²SCAN+rVV10 is typically 20 to 30% too narrow, by our tests."], "caution": "Some of these results are doubtful; see the notes after them.", "structure": {"cell": {"a": 11.644, "c": 9.729}, "sites": [["Ca", "3a", 0, 0, 0], ["Sn", "3b", 0, 0, 0.5], ["H", "18f", 0.0071, 0.3636, 0.9445], ["H", "18f", 0.0375, 0.5123, 0.3157], ["P", "18f", 0.0332, 0.8121, 0.7174], ["O", "18f", 0.0496, 0.8691, 0.8585], ["O", "18f", 0.0581, 0.1654, 0.3819]], "relaxed_in": "r²SCAN+rVV10", "starting_structure": "a measured one from the Crystallography Open Database"}, "values": {"conductivity_W_per_m_K": null}, "ground_state": {"method": "r²SCAN+rVV10", "program": "dft", "energy_above_hull_meV_per_atom": 63, "magnetic_order": "none"}, "notes_on_the_results": {"notes": ["The conductivity isn't settled, since the calculation gives its phonons a mean width of 36.7% of their frequencies, counting none as over 100%, which is too wide for the method, whose limit is 8%. That width may be the method's error, since the crystal has stiff bonds, with phonons up to 2491 cm⁻¹, and where such bonds swing, as in a molecular ion, this method can overstate four-phonon scattering. Without four-phonon scattering, whose calculated rates are unsure once they are so high, the mean width would be 3.9%. The fitted force constants give no imaginary phonon.", "Much of the heat would pass by tunnelling between modes, which this method overestimates in a crystal of weakly bound layers, chains or molecules. The solution itself came to 1.12 W/(m K), as a mean over directions. That and the figures below may be far off, and count as no values. In our tests, crystals that were too anharmonic mostly came out at 0.4 to 0.9 times their measured conductivities, but CuI at 4 times. The force constants were fitted to the forces in 48 randomly displaced supercells, with Born charges found by perturbation theory with r²SCAN.", "By direction, the solution came to 1.09 W/(m K) in the plane of a and b, and 1.17 along c. The lowest isn't settled, since much of it is tunnelling between modes, which this method overestimates across weakly bound layers or chains.", "The heat capacity is 1.80 MJ/(m³ K). In displacements as large as classical thermal motion's, the cubic forces are 16% of the harmonic ones. The strongest bonds set that figure, which says little of a loosely held atom. Over all the modes, most of which carry little heat, the phonons' widths are on average 36.7% of their frequencies, and would be 3.9% without four-phonon scattering. Four-phonon collisions make 67% of the scattering of those that carry the heat.", "Half of the heat is carried by phonons below 30 cm⁻¹, and nine tenths below 239, in a spectrum that reaches 2491 and whose widest gap runs from 1256 to 2468. Half is carried by free paths of over 2.2 nm, in modes that hold 0.69% of the heat capacity. Half is carried by phonons that are faster than 2.0 km/s, and half by those that live longer than 0.91 ps. These medians follow whichever modes still carry the heat, so more scattering can raise them.", "By frequency, in steps of 50 cm⁻¹ from zero, the shares of the heat are 68, 14, 3, 2, 4, 1, 0, 0 and 3%, with 5% above 450. By branch, counted from the lowest at each wavevector, the first 6 carry 44, 16, 9, 1, 1 and 1%, and the other 90 together 29%.", "These are the 8 modes with the largest shares of the heat on this mesh of 135 wavevectors, each with its number of equivalent wavevectors, its frequency, speed and lifetime, and their joint share: branch 1 at q = (1/3, 0, 0), ×6, 17 cm⁻¹, 2.1 km/s, 4.9 ps, 18.4%; branch 1 at q = (0, 1/3, 1/5), ×6, 20 cm⁻¹, 1.5 km/s, 3.8 ps, 6.2%; branch 3 at q = (1/3, 0, 0), ×6, 34 cm⁻¹, 2.8 km/s, 0.91 ps, 6.0%; branch 2 at q = (1/3, 0, 0), ×6, 24 cm⁻¹, 2.5 km/s, 1.1 ps, 5.6%; branch 7 at q = (1/3, 0, 2/5), ×6, 70 cm⁻¹, 3.1 km/s, 0.94 ps, 4.7%; branch 2 at q = (0, 0, 1/5), ×2, 15 cm⁻¹, 2.1 km/s, 4.2 ps, 3.1%; branch 1 at q = (0, 0, 1/5), ×2, 15 cm⁻¹, 2.1 km/s, 4.2 ps, 3.1%; branch 1 at q = (1/3, 0, 1/5), ×6, 27 cm⁻¹, 2.2 km/s, 0.86 ps, 2.8%. The modes nearest Γ also stand for the longer waves that the mesh misses, so their shares, and those of the lowest frequencies, depend on the mesh. The four-phonon rates are sampled at random, so the lifetime and share of a mode that is scattered mostly that way can be far off.", "It would be 48% higher without four-phonon scattering, the same with one isotope of each element, and the same by relaxation times. Tunnelling between modes gives 90% of it, or 1.0 W/(m K), which is left out of the shares of the heat above. Our own correction for the longest sound waves, which phono3py's mesh samples poorly, gives 2% of the conductivity. In grains of 100 nm, whose walls scatter every phonon, it is 1.11 W/(m K), or 99% as much. That includes 1.0 W/(m K) of tunnelling, which was calculated again with the walls' scattering added to the modes' widths. Of the heat in those grains, tunnelling aside, half is carried below 31 cm⁻¹ and nine tenths below 245, and the lowest three branches carry 67%. Tunnelling isn't calculated again for the mean values without four-phonon scattering and with one isotope of each element, but is held at 1.0 W/(m K).", "By the fitted force constants, the lowest optical mode at Γ is 58 cm⁻¹, moving the atoms mostly perpendicular to c, with 72% of its kinetic energy on O (69% on O1) and 26% on P; and the lowest mode of the waves that double the cell, at q = (0, 1/2, 1) ≡ (1/2, 1/2, 0), is 30 cm⁻¹, with 35% of its kinetic energy on O (22% on O2 and 12% on O1), 30% on Sn and 29% on P. Under 40 cm⁻¹ the fit can be off by tens of cm⁻¹, and can hide a weak instability. A mode can be low because its atoms are heavy, so these shares needn't show which atom is held most loosely.", "At 300 K its phonons are strongly damped. Heat then also shifts their frequencies, which is left out, and can change the value by a third or more. The widths and the four-phonon share may be too high, and the conductivity too low, since the crystal has stiff bonds, with phonons up to 2491 cm⁻¹, and where such bonds swing, as in a molecular ion, this method can overstate four-phonon scattering. Hydrogen's zero-point motion is large, and its effect on the force constants is left out. In our test, r²SCAN gave LiH 1.5 times its measured conductivity, and NaH 3 times a pressed pellet's.", "A separate calculation of its harmonic spectrum, by frozen waves, found no imaginary mode at its own wavevectors."]}, "run_times": {"this_property": ["Drawing of randomly displaced supercells: 3 s on 4 vCPUs (AMD EPYC).", "r²SCAN+rVV10 single point, 52 runs: from 6 s (96 atoms, 4 k-points) to 37 s (160 atoms, 2×2×2 k-mesh) on 16 vCPUs (AMD EPYC), summing to 13 min.", "r²SCAN DFPT permittivity and Born charges with their ground state (32 atoms, 3×3×3 k-mesh, further k-points of its own for the field's response): 16 s on 16 vCPUs (AMD EPYC).", "phono3py and FourPhonon, phonon Boltzmann transport with three-phonon scattering and randomly sampled four-phonon processes, after a fit of force constants to given forces (32 atoms, 135 three-phonon q-points): 5.6 min on 16 vCPUs (AMD EPYC).", "Together these used 4.9 vCPU-hours."]}}